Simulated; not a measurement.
{"formula": "LiNb2OTe4Cl10", "space_group": "P1", "property": "relaxed structure and formation energy", "method": {"name": "r²SCAN+rVV10", "program": "dft", "known_error": "On layered crystals in our tests, it missed measured formation enthalpies by 0.08 eV per atom and volumes by 1.9% on average. Its competing phases and elements may have used any of our builds. Put on one zero, their energies agreed within 0.13 meV per atom in nine of ten, but about one magnetic run in fifty ended in another state."}, "notes": ["The values with spin–orbit coupling rest on a further run, with no atom moved. All the others leave it out.", "The hull is built from a list of measured and predicted phases of these elements, in the same method. Most of those were relaxed by a learned potential and then loosely by DFT, which in a few left the potential's cell as it was.", "In our tests the cohesive energies of 22 transition metals missed by 0.4 eV per atom on average, and a compound carries its elements' errors in proportion.", "The states at the Fermi level are averaged over about 0.1 eV.", "A label such as Nb1 counts that element's sites, in the structure's order."], "caution": "Some of these results are doubtful; see the notes after them.", "structure": {"cell": {"a": 6.207, "b": 8.907, "c": 9.21, "alpha": 79.2, "beta": 82.98, "gamma": 72.59}, "sites": [["Li", "1a", -0.1139, 0.057, -0.1329], ["Nb", "1a", 0.0885, 0.404, 0.7941], ["Nb", "1a", 0.1044, 0.6731, 0.064], ["O", "1a", 0.0988, 0.5382, 0.9213], ["Te", "1a", 0.4004, 0.1301, 0.2623], ["Te", "1a", 0.4772, 0.8455, 0.4488], ["Te", "1a", 0.6966, 0.2151, 0.407], ["Te", "1a", 0.7982, 0.9216, 0.578], ["Cl", "1a", 0.0431, 0.2032, 0.6465], ["Cl", "1a", 0.1227, 0.8561, 0.2186], ["Cl", "1a", 0.2333, 0.531, 0.5765], ["Cl", "1a", 0.2423, 0.8383, 0.8587], ["Cl", "1a", 0.4578, 0.2354, 0.8399], ["Cl", "1a", 0.4697, 0.5138, 0.1168], ["Cl", "1a", 0.7174, 0.5564, 0.735], ["Cl", "1a", 0.7326, 0.8376, 1.0045], ["Cl", "1a", 0.9449, 0.2406, 1.002], ["Cl", "1a", 0.9455, 0.5255, 0.2584]], "relaxed_in": "r²SCAN+rVV10", "before_relaxation": {"source": "a calculated one from the Materials Project", "space_group": "P1", "cell": {"a": 7, "b": 9.184, "c": 9.407, "alpha": 81.06, "beta": 89.67, "gamma": 74.79}, "sites": [["Li", "1a", 0, 0, 0], ["Nb", "1a", 0.0803, 0.3982, 0.7772], ["Nb", "1a", 0.1184, 0.6486, 0.0624], ["O", "1a", 0.0973, 0.528, 0.9254], ["Te", "1a", 0.4056, 0.1252, 0.2638], ["Te", "1a", 0.5081, 0.8451, 0.4358], ["Te", "1a", 0.6757, 0.2191, 0.4149], ["Te", "1a", 0.7765, 0.9387, 0.5882], ["Cl", "1a", 0.0425, 0.2175, 0.6258], ["Cl", "1a", 0.1394, 0.8523, 0.2268], ["Cl", "1a", 0.2119, 0.5477, 0.6011], ["Cl", "1a", 0.2429, 0.8217, 0.8839], ["Cl", "1a", 0.3942, 0.2383, 0.8553], ["Cl", "1a", 0.4461, 0.5143, 0.1443], ["Cl", "1a", 0.7516, 0.557, 0.7056], ["Cl", "1a", 0.7931, 0.8262, 0.9985], ["Cl", "1a", 0.9214, 0.2631, 0.9735], ["Cl", "1a", 0.9798, 0.5199, 0.2519]]}}, "values": {"formation_energy_eV_per_atom": -1.344, "energy_above_hull_meV_per_atom": 28, "cohesive_energy_eV_per_atom": 3.63, "band_gap_eV": 0.0, "states_at_fermi_level_per_eV_per_atom": 0.22, "unenhanced_sommerfeld_coefficient_mJ_per_K2_per_mol_of_atoms": 0.52, "density_g_per_cm3": 3.74, "volume_Å3_per_atom": 26.45, "magnetic_order": "none", "formation_energy_with_spin_orbit_eV_per_atom": -1.345, "band_gap_with_spin_orbit_eV": 0.0, "states_at_fermi_level_with_spin_orbit_per_eV_per_atom": 0.3, "dimensions_of_bonding": 2, "is_polar": true, "nearest_neighbours_Å": {"Nb–O": 1.84, "Nb–Cl": 2.32, "Li–Cl": 2.36, "Te–Te": 2.72}, "neighbours": {"Li": "5 Cl at 2.36 to 2.67 Å and 1 Te at 3.29 Å [LiCl₅Te octahedron, uneven bonds, angles 73 to 118°]", "Nb1 and Nb2": "1 O at 1.84 to 1.95 Å and 5 Cl at 2.32 to 2.54 Å [NbOCl₅ octahedron, uneven bonds, angles 84 to 99°]", "O": "2 Nb at 1.84 and 1.95 Å (177° apart)", "Te1, Te2 and Te3": "2 Te at 2.72 to 2.75 Å (90° apart)", "Te4": "2 Te at 2.72 and 2.75 Å (90° apart) and 1 Li at 3.29 Å", "Cl1, Cl4, Cl5 and Cl8": "1 Li at 2.46 to 2.67 Å and 1 Nb at 2.37 to 2.54 Å", "Cl2, Cl3, Cl6, Cl7 and Cl10": "1 Nb at 2.32 to 2.39 Å", "Cl9": "1 Li at 2.36 Å and 1 Nb at 2.43 Å"}, "shortest_distances_of_other_pairs_Å": {"Li–Nb": 3.51, "Nb–Nb": 3.79}, "lowest_mixture_of_other_formulas": [{"formula": "Nb2OTe4Cl10", "space_group": "P-1", "share_of_atoms": 0.472, "formation_energy_eV_per_atom": -1.267, "structure_is_from": "the Materials Project"}, {"formula": "NbCl5", "space_group": "C2/m", "share_of_atoms": 0.167, "formation_energy_eV_per_atom": -1.579, "structure_is_from": "the Materials Project"}, {"formula": "NbOCl3", "space_group": "P-42_1m", "share_of_atoms": 0.139, "formation_energy_eV_per_atom": -1.979, "structure_is_from": "the Materials Project"}, {"formula": "LiCl", "space_group": "Fm-3m", "share_of_atoms": 0.111, "formation_energy_eV_per_atom": -2.126, "structure_is_from": "the Materials Project"}, {"formula": "Te", "share_of_atoms": 0.111}], "energy_above_that_mixture_meV_per_atom": 28}, "notes_on_the_results": {"notes": ["DFT reaches this structure both by itself and after a learned potential has taken the relaxation's first steps. No distortion of lower symmetry was looked for, except any that an order of spins or orbitals brings, so the crystal may be unstable against one.", "The crystal's relaxation moved far from the starting structure.", "Through its 1 Te and 5 Cl, Li shares edges with 2 Nb, and a corner with 1 Nb. Through its 1 O and 5 Cl, Nb1 shares an edge with 1 Li, and corners with 1 Li and 1 Nb (Nb–O–Nb 177°). Through its 1 O and 5 Cl, Nb2 shares an edge with 1 Li, and a corner with 1 Nb (Nb–O–Nb 177°).", "The strongest bonds, judged by their lengths, form layers and separate Te₄ groups, and the shortest contact between those is Te–Cl at 3.21 Å.", "The formation energy is relative to bcc Li, bcc Nb, O₂ molecules, trigonal Te and Cl₂ molecules.", "Another structure of this formula, one from the Materials Project in space group P1 too, is level with the crystal, and its volume is about 3% larger.", "No lower state came from starting with parallel or opposed spins.", "Its Fermi level lies about 0.3 eV above a gap of about 0.8 eV, with 1 electron between them for every 18 atoms."]}, "run_times": {"relaxation_and_ground_state": ["The learned potential PET-MAD, first guess at the structure, which DFT may not use (18 atoms): 18 s on 4 vCPUs (AMD EPYC).", "r²SCAN+rVV10 single point, 13 runs: from 9 s (18 atoms, 72 k-points, light settings) to 89 s (36 atoms, 36 k-points, spin-polarised, light settings) on 16 vCPUs, summing to 8.2 min.", "r²SCAN+rVV10 relaxation, 8 runs (18 atoms): from 21 s (40 k-points, 2 steps) to 8.6 min (80 k-points, spin-polarised, 16 steps) on 16 vCPUs, summing to 23 min.", "r²SCAN+rVV10 single point with band energies (18 atoms, 112 k-points, bands at 280 k-points): 51 s on 16 vCPUs (AMD EPYC).", "r²SCAN+rVV10 single point with density of states (18 atoms, 48 k-points, 384-point k-mesh for the density of states): 55 s on 16 vCPUs (Intel Xeon).", "r²SCAN+rVV10+SOC single point with density of states (18 atoms, 48 k-points, 384-point k-mesh for the density of states): 4.4 min on 16 vCPUs (Intel Xeon).", "Together these used 10 vCPU-hours."]}}